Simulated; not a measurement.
{"material": "amorphous SiO₂/largely crystalline HfO₂ with an oxide layer of 50% Ga and 50% Mo", "family": "dipole layers between amorphous silica and largely crystalline hafnia", "design": {"dopant": "Ga", "codopant": "Mo", "share": 50}, "added_cations_1e14_per_cm2": {"Ga": 3.63, "Mo": 3.63}, "method": "Learned potentials made this structure. NEP89 quenched the two films, and PET-MAD relaxed them, and then, with every mass set to 25 u, melted the middle of the stack at 5000 K, held it at 3200 K for 4.5 ps, cooled it to 1400 K in 9 ps and then to 100 K, and relaxed it. r²SCAN at 500 eV (PAW, Γ point, dipole correction) then relaxed it for up to 12 steps, towards 0.12 eV/Å. Atoms tagged 0 stayed where the potentials put them, and those tagged 2 moved as one body. The undoped stacks' and crystalline oxides' values were calculated beforehand in the DFT code, with the same PAW files. A threshold shift is the vacuum step of a blank, which is the same stack with a layer of HfO₂, less this stack's.", "check_against_measurements": "This method missed its check: for six elements, differences between mean shifts were 0.32 V off, where 0.25 was allowed and predicting no change gives 0.44. That supports a large change's direction, and not its size. The other quantities are unchecked. No measured shift was compared for Ga. No measured shift was compared for Mo.", "limits": "There is no silicon channel, gate metal or fixed charge, and the layer was put at the interface by hand. The potentials have no explicit long-range electrostatics. PET-MAD's energies favour large dipoles more than r²SCAN's do, so it probably exaggerates differences between layers. The slab's free faces can set its gap. The melt's height is fixed by an assumed volume for each oxide, which the added thickness mostly repeats.", "note": "This is one small glass. Its step scatters from glass to glass by 0.6 to 1.2 V, depending on the layer, so only the mean of many is a prediction. A state's shares are as the DFT code divides it among the atoms, and another division would give other shares.", "zero_of_the_shifts": "The blank only adds HfO₂ to HfO₂, which should shift nothing, yet its vacuum step lies 0.26 ± 0.05 V from that of the stack with no layer, for an unknown cause. So the zero of these shifts is unsure by about that much, and those from the blank were mostly more negative than the measured ones.", "threshold_shift_of_all_cells_V": {"mean": -0.004, "standard_error": 0.075, "cells": 128, "mean_from_the_stack_with_no_layer": 0.261}, "r2SCAN": {"vacuum_step_hafnia_less_silica_eV": -0.697, "slab_gap_eV": 1.865, "highest_filled_state_shares": {"Si": 0.0, "O": 0.94, "Hf": 0.04, "Mo": 0.0, "Ga": 0.02}, "lowest_empty_state_shares": {"Si": 0.01, "O": 0.41, "Hf": 0.01, "Mo": 0.55, "Ga": 0.02}, "threshold_shift_V": -0.83, "largest_force_left_eV_per_angstrom": 0.092, "dopants": {"Ga": {"effective_coordination_number": 4.11, "oxygen_bond_angstrom": 1.867, "share_of_its_oxygens_on_Si": 0.2, "share_of_its_oxygens_on_Hf": 0.47}, "Mo": {"effective_coordination_number": 3.88, "oxygen_bond_angstrom": 1.77, "share_of_its_oxygens_on_Si": 0.12, "share_of_its_oxygens_on_Hf": 0.41}}, "Si_O_Si_bridges": 45, "oxygens_on_one_Si": 6, "O_O_bonds": 0}, "structure_from_the_learned_potentials": {"cell_angstrom": [10.5, 10.5, 30.0], "elements": "Si Si O O Si O Si O Si Si O O O O O O Si O O Si O O Si O O O O O Si O O O O Si O O Si Si O O Si O Si Si O O Si Si O O O O O O Si O O O O O O O Si O O Si O Si Si O O Si O O O Hf Hf O Hf Hf O Hf Hf O O O O O O Hf O O O O O O O O O Hf Hf O O O Hf Hf O O O Hf O O O O Hf O Hf O O Hf Hf O Hf Hf Hf Hf O O O O O Hf O Hf O O O O O Hf O O O Hf O Mo Ga O O O O Mo Mo O Mo O O Ga O O O O O O O Ga O O O Ga", "tags": "10101111000111100010000110110000000110011110001110101001110001100001000111221222111212212211122122212112111212222121112212112121112222112121112211111111111111111111111111", "positions_angstrom": [[0.567, 4.045, 11.802], [3.743, 7.962, 6.323], [9.878, 7.588, 13.611], [6.683, 7.696, 8.218], [9.518, 6.676, 12.278], [1.291, 7.864, 9.642], [7.073, 10.099, 11.858], [2.698, 5.613, 9.363], [7.82, 4.75, 7.376], [2.595, 2.684, 7.652], [5.491, 1.182, 6.489], [3.12, 0.309, 12.921], [5.582, 6.892, 13.247], [5.914, 0.406, 12.692], [6.448, 9.939, 10.354], [7.615, 5.301, 8.894], [2.109, 6.927, 8.632], [10.08, 1.79, 8.489], [6.23, 6.774, 10.65], [6.416, 6.373, 9.102], [4.412, 10.348, 8.451], [3.906, 3.559, 7.972], [4.159, 0.345, 6.915], [8.554, 0.317, 11.97], [7.309, 8.593, 12.36], [9.396, 4.462, 7.212], [4.378, 2.591, 12.729], [4.32, 0.956, 10.712], [6.806, 7.455, 6.606], [1.114, 6.364, 7.5], [6.284, 1.548, 8.986], [2.072, 2.208, 9.089], [2.573, 7.153, 5.471], [4.028, 4.717, 9.092], [5.128, 5.672, 8.44], [0.086, 3.745, 10.281], [10.23, 8.294, 9.685], [6.64, 1.864, 7.42], [7.368, 5.939, 6.35], [2.12, 3.68, 11.843], [2.053, 9.593, 13.217], [0.16, 5.536, 12.233], [10.106, 0.108, 11.48], [9.496, 8.738, 6.678], [3.752, 9.564, 6.023], [1.523, 3.654, 6.979], [4.437, 1.025, 12.318], [0.546, 2.283, 9.672], [4.394, 4.192, 10.602], [0.493, 5.216, 5.283], [8.018, 6.118, 12.482], [6.892, 3.44, 7.143], [7.173, 4.541, 15.17], [9.544, 8.254, 8.239], [1.056, 6.641, 5.908], [9.529, 7.423, 10.848], [10.05, 9.824, 10.082], [0.379, 1.454, 11.047], [3.296, 7.754, 7.887], [2.926, 1.389, 6.762], [8.011, 1.134, 7.023], [0.605, 9.872, 12.502], [3.71, 3.916, 12.061], [10.473, 7.84, 5.726], [5.292, 7.533, 5.99], [9.605, 1.288, 6.995], [10.063, 10.273, 6.613], [5.362, 0.402, 9.626], [0.107, 3.94, 6.275], [7.954, 8.522, 6.136], [10.096, 2.412, 5.886], [6.72, 7.079, 12.177], [5.618, 5.874, 17.339], [0.533, 9.289, 21.003], [1.895, 3.962, 22.9], [8.614, 0.46, 24.282], [6.857, 2.058, 19.214], [4.613, 7.466, 22.707], [3.368, 0.463, 24.291], [6.029, 2.212, 23.181], [8.171, 0.375, 19.0], [1.606, 8.827, 19.279], [1.408, 10.344, 16.549], [9.865, 3.965, 22.696], [0.386, 2.158, 21.026], [9.864, 0.464, 22.7], [4.664, 2.216, 24.658], [5.781, 9.225, 21.096], [4.614, 0.466, 22.704], [0.781, 5.713, 23.182], [0.252, 7.401, 19.088], [8.54, 2.516, 20.168], [0.237, 4.522, 18.781], [9.862, 7.464, 22.697], [1.894, 7.465, 22.902], [2.526, 8.889, 17.366], [9.912, 2.215, 24.656], [7.472, 9.214, 24.706], [7.471, 5.708, 24.711], [6.972, 9.282, 19.467], [6.028, 9.213, 23.184], [8.471, 5.528, 20.492], [3.287, 0.773, 16.416], [2.221, 2.213, 24.717], [9.455, 7.381, 20.567], [9.8, 0.454, 20.376], [5.878, 3.922, 19.17], [2.222, 9.213, 24.716], [2.876, 7.05, 18.994], [3.366, 7.463, 24.293], [7.143, 0.462, 22.89], [4.614, 3.97, 22.706], [1.894, 0.463, 22.903], [3.283, 2.11, 20.556], [0.781, 2.212, 23.185], [5.567, 0.443, 19.045], [6.782, 5.877, 19.25], [3.182, 5.662, 21.097], [9.913, 9.209, 24.656], [8.617, 7.459, 24.283], [9.862, 3.931, 20.597], [7.47, 2.21, 24.705], [4.347, 0.52, 20.669], [4.208, 7.345, 20.736], [0.78, 9.212, 23.185], [4.184, 7.371, 17.42], [7.144, 3.963, 22.891], [3.244, 9.247, 20.436], [5.834, 2.099, 21.045], [7.97, 7.564, 19.045], [7.14, 7.461, 22.898], [3.366, 3.962, 24.292], [9.912, 5.71, 24.653], [8.617, 3.96, 24.281], [3.079, 4.33, 18.945], [1.933, 4.049, 15.117], [4.663, 5.714, 24.668], [8.53, 9.255, 20.817], [2.22, 5.713, 24.712], [4.227, 3.892, 20.482], [0.534, 5.7, 21.062], [5.733, 5.825, 21.029], [4.665, 9.215, 24.662], [6.026, 5.71, 23.189], [5.425, 7.552, 19.139], [4.774, 10.31, 15.998], [1.842, 5.486, 19.622], [0.589, 1.584, 15.563], [6.021, 0.835, 15.549], [7.944, 4.987, 17.773], [4.69, 3.778, 16.003], [6.378, 4.19, 16.603], [0.439, 3.177, 14.889], [2.686, 8.162, 12.801], [9.478, 7.882, 15.419], [3.66, 6.632, 15.499], [0.643, 0.012, 18.626], [3.672, 4.845, 14.979], [3.789, 5.062, 13.19], [7.815, 7.816, 15.61], [10.215, 6.556, 16.374], [6.982, 2.601, 17.203], [10.438, 3.169, 13.12], [5.363, 9.038, 17.194], [9.766, 3.957, 15.897], [9.699, 5.139, 17.442], [4.506, 9.206, 14.647], [1.71, 9.588, 14.783], [10.007, 9.384, 16.19], [4.029, 7.534, 13.836]]}, "structure_after_r2SCAN": {"cell_angstrom": [10.5, 10.5, 30.0], "elements": "Si Si O O Si O Si O Si Si O O O O O O Si O O Si O O Si O O O O O Si O O O O Si O O Si Si O O Si O Si Si O O Si Si O O O O O O Si O O O O O O O Si O O Si O Si Si O O Si O O O Hf Hf O Hf Hf O Hf Hf O O O O O O Hf O O O O O O O O O Hf Hf O O O Hf Hf O O O Hf O O O O Hf O Hf O O Hf Hf O Hf Hf Hf Hf O O O O O Hf O Hf O O O O O Hf O O O Hf O Mo Ga O O O O Mo Mo O Mo O O Ga O O O O O O O Ga O O O Ga", "tags": "10101111000111100010000110110000000110011110001110101001110001100001000111221222111212212211122122212112111212222121112212112121112222112121112211111111111111111111111111", "positions_angstrom": [[0.588, 3.979, 11.82], [3.743, 7.962, 6.323], [9.934, 7.526, 13.584], [6.683, 7.696, 8.218], [9.558, 6.613, 12.263], [1.302, 7.885, 9.627], [7.09, 10.075, 11.868], [2.699, 5.612, 9.365], [7.82, 4.75, 7.376], [2.595, 2.684, 7.652], [5.491, 1.182, 6.489], [3.14, 0.244, 12.932], [5.64, 6.795, 13.257], [5.926, 0.382, 12.693], [6.473, 9.943, 10.356], [7.615, 5.301, 8.894], [2.109, 6.927, 8.632], [10.08, 1.79, 8.489], [6.236, 6.764, 10.651], [6.416, 6.373, 9.102], [4.412, 10.348, 8.451], [3.906, 3.559, 7.972], [4.159, 0.345, 6.915], [8.577, 0.281, 12.017], [7.311, 8.56, 12.351], [9.396, 4.462, 7.212], [4.369, 2.554, 12.727], [4.328, 0.93, 10.718], [6.806, 7.455, 6.606], [1.114, 6.364, 7.5], [6.284, 1.548, 8.986], [2.072, 2.208, 9.089], [2.573, 7.153, 5.471], [4.028, 4.717, 9.092], [5.128, 5.672, 8.44], [0.066, 3.694, 10.307], [10.23, 8.268, 9.686], [6.64, 1.864, 7.42], [7.368, 5.939, 6.35], [2.142, 3.622, 11.792], [2.102, 9.489, 13.199], [0.193, 5.468, 12.253], [10.126, 0.064, 11.512], [9.496, 8.738, 6.678], [3.752, 9.564, 6.023], [1.523, 3.654, 6.979], [4.442, 0.983, 12.326], [0.549, 2.253, 9.679], [4.419, 4.159, 10.577], [0.493, 5.216, 5.283], [8.052, 6.073, 12.453], [6.892, 3.44, 7.143], [7.392, 4.312, 15.117], [9.544, 8.254, 8.239], [1.056, 6.641, 5.908], [9.566, 7.345, 10.825], [10.011, 9.779, 10.122], [0.405, 1.391, 11.035], [3.296, 7.754, 7.887], [2.926, 1.389, 6.762], [8.011, 1.134, 7.023], [0.646, 9.833, 12.518], [3.724, 3.872, 12.022], [10.473, 7.84, 5.726], [5.292, 7.533, 5.99], [9.605, 1.288, 6.995], [10.063, 10.273, 6.613], [5.374, 0.392, 9.629], [0.107, 3.94, 6.275], [7.954, 8.522, 6.136], [10.096, 2.412, 5.886], [6.754, 7.034, 12.175], [5.722, 5.596, 17.278], [0.65, 8.996, 20.949], [2.015, 3.666, 22.857], [8.735, 0.165, 24.239], [6.974, 1.775, 19.143], [4.734, 7.171, 22.664], [3.488, 0.168, 24.248], [6.149, 1.917, 23.138], [8.301, 0.098, 18.972], [1.716, 8.542, 19.235], [1.567, 10.141, 16.548], [9.986, 3.67, 22.653], [0.492, 1.867, 20.979], [9.985, 0.168, 22.657], [4.784, 1.921, 24.615], [5.9, 8.938, 21.055], [4.734, 0.171, 22.661], [0.902, 5.418, 23.139], [0.334, 7.14, 19.022], [8.65, 2.27, 20.079], [0.377, 4.26, 18.741], [9.983, 7.169, 22.654], [2.014, 7.17, 22.858], [2.655, 8.65, 17.328], [10.032, 1.92, 24.613], [7.592, 8.918, 24.662], [7.592, 5.413, 24.668], [7.109, 9.002, 19.444], [6.149, 8.918, 23.141], [8.593, 5.24, 20.436], [3.436, 0.547, 16.394], [2.342, 1.918, 24.674], [9.574, 7.1, 20.53], [9.929, 0.175, 20.338], [6.015, 3.648, 19.142], [2.343, 8.918, 24.673], [2.961, 6.757, 18.944], [3.487, 7.168, 24.25], [7.264, 0.167, 22.847], [4.734, 3.675, 22.663], [2.014, 0.168, 22.86], [3.417, 1.805, 20.518], [0.902, 1.917, 23.142], [5.691, 0.142, 18.972], [6.896, 5.598, 19.214], [3.308, 5.362, 21.06], [10.034, 8.914, 24.613], [8.738, 7.164, 24.24], [9.974, 3.647, 20.556], [7.591, 1.915, 24.662], [4.48, 0.215, 20.623], [4.321, 7.047, 20.705], [0.901, 8.917, 23.142], [4.291, 7.101, 17.388], [7.264, 3.668, 22.848], [3.36, 8.949, 20.389], [5.967, 1.794, 20.983], [8.079, 7.283, 19.025], [7.261, 7.166, 22.855], [3.487, 3.667, 24.249], [10.033, 5.415, 24.61], [8.737, 3.665, 24.238], [3.218, 4.022, 18.911], [2.068, 3.897, 15.067], [4.784, 5.418, 24.625], [8.651, 8.971, 20.79], [2.341, 5.418, 24.669], [4.364, 3.583, 20.447], [0.659, 5.418, 21.012], [5.857, 5.555, 20.987], [4.786, 8.92, 24.619], [6.147, 5.415, 23.146], [5.528, 7.28, 19.089], [4.908, 10.057, 15.954], [1.979, 5.177, 19.59], [0.836, 1.363, 15.433], [6.192, 0.554, 15.544], [8.072, 4.757, 17.713], [4.87, 3.579, 15.812], [6.534, 3.96, 16.514], [0.59, 2.991, 14.875], [2.74, 8.082, 12.707], [9.588, 7.705, 15.417], [3.734, 6.462, 15.454], [0.782, -0.245, 18.583], [3.798, 4.688, 14.912], [3.793, 5.039, 13.131], [7.928, 7.63, 15.626], [10.33, 6.324, 16.299], [7.09, 2.368, 17.134], [10.502, 3.086, 13.13], [5.471, 8.721, 17.072], [9.945, 3.671, 15.978], [9.836, 4.95, 17.44], [4.572, 9.064, 14.539], [1.796, 9.364, 14.767], [10.127, 9.19, 16.201], [4.032, 7.376, 13.771]]}, "run_times": ["melt and quench of 2 cells with the learned potential PET-MAD, 64 runs (170 atoms): 2,516 to 6,238 s each on 4 vCPUs (AMD EPYC, Intel Xeon).", "r²SCAN relaxation, 128 runs (170 atoms): 104 to 777 s each on 16 vCPUs (AMD EPYC, Intel Xeon).", "HSE06 single point, 4 runs (170 atoms): 717 to 987 s each on 16 vCPUs (AMD EPYC, Intel Xeon)."]}